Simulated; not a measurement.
{"series": "CCHCHC(O)CHC* → CHCHC* + CCHCO*, on the clean faces of conductors", "what_changes": "the face", "about": "These values are gathered from the members' own records, and the series may have further members that aren't given here. A pair of members is compared in the methods that have both. The methods disagree on it if two put it in opposite orders, each by more than any stated margin, and it's otherwise too close to tell if one is within that margin. Signs are counted likewise. A percentage is null where the mean size is within the margin. Agreement between methods doesn't show that they're right.", "quantities": [{"quantity": "the reaction's energy, in eV", "methods_and_checks": ["Plane-wave PAW DFT. rev-vdW-DF2 made the structures and vibrations, from starts that learned potentials proposed, and r²SCAN+rVV10, optB88-vdW and RPBE are single points on those structures. optB88-vdW is close kin to rev-vdW-DF2, so their agreement shows little, and RPBE has no dispersion, so it binds large fragments too weakly. A star marks what is adsorbed. Each fragment is alone in its cell on a clean face, where a film that grows is crowded and rough. Energies are electronic, with no zero-point energy unless they say so. Against 9 binding energies of H, O and small molecules on Ru, Rh and Ir, derived from measurements, the mean absolute error was 0.33 eV (29% of the mean size) in rev-vdW-DF2, 0.49 (43%) in r²SCAN+rVV10, 0.33 (29%) in optB88-vdW and 0.29 (25%) in RPBE. In rev-vdW-DF2, all of them were too strong. RPBE's error is mostly that of NH₃ and two alkanes, which it binds too weakly or not at all. In rev-vdW-DF2, 7 differences between them of over 0.2 eV (0.61 on average) were 25% off, and 100% had the right sign. So rev-vdW-DF2 missed our pass mark (0.2 eV and 25%, with differences under 50% off and 85% right in sign). Trends between faces are barely tested. No measured case had a halogen, a precursor or a large ligand, or was on Mo or a compound."], "members": [{"member": "Rh(111)", "rev-vdW-DF2": 0.11, "r²SCAN+rVV10": 0.06, "optB88-vdW": 0.14, "RPBE": 0.04}, {"member": "Ru(10-15)", "rev-vdW-DF2": -0.38, "r²SCAN+rVV10": -0.47, "optB88-vdW": -0.33, "RPBE": -0.52}], "agreement": {"margin": 0.05, "all methods but RPBE": {"on_each_member's_sign": {"agree": 2, "disagree": 0}, "on_each_pair's_order": {"agree": 1, "disagree": 0}}, "all methods": {"on_each_member's_sign": {"agree": 1, "disagree": 0, "too_close_to_tell": 1}, "on_each_pair's_order": {"agree": 1, "disagree": 0}}, "r²SCAN+rVV10 against rev-vdW-DF2": {"on_each_member's_sign": {"agree": 2, "disagree": 0}, "on_each_pair's_order": {"agree": 1, "disagree": 0}, "mean_difference": -0.07, "mean_absolute_difference_as_percent_of_the_mean_size": 28.6, "mean_absolute_difference_in_changes_between_members_as_percent_of_their_mean_size": 8.2}, "optB88-vdW against rev-vdW-DF2": {"on_each_member's_sign": {"agree": 2, "disagree": 0}, "on_each_pair's_order": {"agree": 1, "disagree": 0}, "mean_difference": 0.04, "mean_absolute_difference_as_percent_of_the_mean_size": 16.3, "mean_absolute_difference_in_changes_between_members_as_percent_of_their_mean_size": 4.1}, "RPBE against rev-vdW-DF2": {"on_each_member's_sign": {"agree": 1, "disagree": 0, "too_close_to_tell": 1}, "on_each_pair's_order": {"agree": 1, "disagree": 0}, "mean_difference": -0.105, "mean_absolute_difference_as_percent_of_the_mean_size": 42.9, "mean_absolute_difference_in_changes_between_members_as_percent_of_their_mean_size": 14.3}}}, {"quantity": "the barrier, as the rise from the reactants to the highest of them, the top and the products, in eV", "methods_and_checks": ["Plane-wave PAW DFT. rev-vdW-DF2 made the structures and vibrations, from starts that learned potentials proposed, and r²SCAN+rVV10, optB88-vdW and RPBE are single points on those structures. optB88-vdW is close kin to rev-vdW-DF2, so their agreement shows little, and RPBE has no dispersion, so it binds large fragments too weakly. A star marks what is adsorbed. Each fragment is alone in its cell on a clean face, where a film that grows is crowded and rough. Energies are electronic, with no zero-point energy unless they say so. Against 15 barriers of small molecules on Ru, Rh, Ir and NiAl, derived from measurements (three are those of functionals that match molecular beams, one of them RPBE), the mean absolute error was 0.41 eV (46% of the mean size) in rev-vdW-DF2, 0.50 (55%) in r²SCAN+rVV10, 0.35 (39%) in optB88-vdW and 0.16 (18%) in RPBE. On average rev-vdW-DF2 put the 7 from the gas 0.56 eV (77%) too low, the 5 splittings on the surface 0.29 eV (31%) too low and the 3 recombinations 0.28 eV (22%) too high. In rev-vdW-DF2, 29 differences between them of over 0.2 eV (0.87 on average) were 58% off, and 86% had the right sign. So rev-vdW-DF2 missed our pass mark (0.2 eV and 25%, with differences under 50% off and 85% right in sign). RPBE met it. Trends between faces are barely tested. No measured case had a halogen, a precursor or a large ligand, or was on Mo or a silicide."], "members": [{"member": "Rh(111)", "rev-vdW-DF2": 0.86, "r²SCAN+rVV10": 0.98, "optB88-vdW": 0.84, "RPBE": 0.66}, {"member": "Ru(10-15)", "rev-vdW-DF2": 0.52, "r²SCAN+rVV10": 0.56, "optB88-vdW": 0.58, "RPBE": 0.35}], "agreement": {"margin": 0.05, "all methods but RPBE": {"on_each_member's_sign": {"agree": 2, "disagree": 0}, "on_each_pair's_order": {"agree": 1, "disagree": 0}}, "all methods": {"on_each_member's_sign": {"agree": 2, "disagree": 0}, "on_each_pair's_order": {"agree": 1, "disagree": 0}}, "r²SCAN+rVV10 against rev-vdW-DF2": {"on_each_member's_sign": {"agree": 2, "disagree": 0}, "on_each_pair's_order": {"agree": 1, "disagree": 0}, "mean_difference": 0.08, "mean_absolute_difference_as_percent_of_the_mean_size": 11.6, "mean_absolute_difference_in_changes_between_members_as_percent_of_their_mean_size": 23.5}, "optB88-vdW against rev-vdW-DF2": {"on_each_member's_sign": {"agree": 2, "disagree": 0}, "on_each_pair's_order": {"agree": 1, "disagree": 0}, "mean_difference": 0.02, "mean_absolute_difference_as_percent_of_the_mean_size": 5.8, "mean_absolute_difference_in_changes_between_members_as_percent_of_their_mean_size": 23.5}, "RPBE against rev-vdW-DF2": {"on_each_member's_sign": {"agree": 2, "disagree": 0}, "on_each_pair's_order": {"agree": 1, "disagree": 0}, "mean_difference": -0.185, "mean_absolute_difference_as_percent_of_the_mean_size": 26.8, "mean_absolute_difference_in_changes_between_members_as_percent_of_their_mean_size": 8.8}}}]}